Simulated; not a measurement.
{"formula": "CsSm2AgS4", "space_group": "Cmcm", "property": "orbital make-up of the electronic states", "method": {"name": "r²SCAN+rVV10, with Löwdin's projections of the states", "program": "our DFT code", "known_error": "In our tests on 61 crystals, our DFT code and VASP agreed within 0.05 eV on a centre and 1 point on a share nine times in ten, but another choice of orbitals often changes a share by 10 to 60% of itself, and typically moves a centre by 0.1 eV, or by 0.3 for an early metal's d and 0.7 for a metal's p."}, "notes": ["Our DFT code projects the states on free atoms' orbitals, made orthogonal by Löwdin's method, and our own script averages over energy, so counts and shares are approximate.", "A shell's centre is the mean energy of the middle 80% of its filled states, over all its element's atoms, and its marks are the means around their 10% and 90% points. Its count includes its share of the bonds, so a formally empty shell has one too.", "Energies are from the valence-band top, and states are counted down to −12 eV, or −17 for Cs 5p, Sm 5d and S 3p. A shell may have gaps between its marks, so its centre is a mean and needn't be a level. Weight in a distant band can pull a mark far out, and the centre too.", "The shares of the highest filled and the lowest empty state are means over any states that are degenerate with them. Those within 0.3 eV can differ, since a flatter band nearby can outweigh that state.", "The rest of the states lies in shells that aren't named, such as most elements' outer s, or in no orbital, as between the atoms. Most metals' empty p shells aren't projected on, so their neighbours' counts and shares take in part of that weight.", "The empty d shell of Cs isn't projected on, so the other atoms' shares take in part of that weight.", "The d shell of Sm is wide enough to take in part of the neighbours' states, so its weight in the filled states can be too high.", "These states are calculated without spin–orbit coupling, which would split Cs 5p.", "The remaining notes are on the crystal's structure and ground state.", "Sm is calculated as trivalent, with its 4f electrons held in the core, so their moment and levels are left out. Its PAW file is pslibrary's, regenerated with an added f projector that was set by agreement with VASP.", "Sm's empty 4f level may really lie below the conduction band, and narrow the gap.", "r²SCAN+rVV10 puts Cu's and Ag's filled d levels too high, so such a compound's gap is typically 0.6 to 1.1 eV too narrow, and can close."], "structure": {"cell": {"a": 4.142, "b": 14.103, "c": 14.348}, "sites": [["Cs", "4c", 0, 0.1124, 0.25], ["Ag", "4c", 0, 0.8331, 0.25], ["Sm", "8f", 0, 0.3678, 0.0632], ["S", "4a", 0, 0, 0], ["S", "4c", 0, 0.431, 0.25], ["S", "8f", 0, 0.2589, 0.6002]], "relaxed_in": "r²SCAN+rVV10", "starting_structure": "a calculated one from the Alexandria database"}, "values": {"filled_shells": {"Cs 5p": {"electrons_per_atom": 6.0, "centre_eV": -7.66, "lower_mark_eV": -7.9, "upper_mark_eV": -6.7}, "Ag 4d": {"electrons_per_atom": 9.7, "centre_eV": -3.64, "lower_mark_eV": -4.6, "upper_mark_eV": -1.2}, "Sm 5d": {"electrons_per_atom": 1.8, "centre_eV": null, "lower_mark_eV": null, "upper_mark_eV": -1.3}, "S 3p": {"electrons_per_atom": 4.9, "centre_eV": -2.21, "lower_mark_eV": -4.2, "upper_mark_eV": -0.7}}, "shares_within_0.3_eV_of_the_valence_band_top_percent": {"S 3p": 71, "Ag 4d": 21, "Sm 5d": 3, "the rest": 4}, "shares_within_0.3_eV_of_the_conduction_band_bottom_percent": {"Sm 5d": 78, "S 3p": 11, "Ag 4d": 1, "the rest": 10}, "shares_of_the_highest_filled_state_percent": {"S 3p": 72, "Ag 4d": 22, "Sm 5d": 3, "the rest": 2}, "shares_of_the_lowest_empty_state_percent": {"Sm 5d": 76, "S 3p": 11, "Ag 4d": 2, "the rest": 12}}, "ground_state": {"method": "r²SCAN+rVV10", "program": "our DFT code", "energy_above_hull_meV_per_atom": 5, "magnetic_order_without_4f_moments": "none"}, "notes_on_the_results": {"notes": ["Part of Sm 5d lies far down, among the s bands, which pull its lower mark down to −11.2 eV, and can pull its centre too, which comes out at −3.37 eV, so neither is given as a value.", "The highest energy at which Cs 5p holds most of the states is −7.27 eV, and the next band begins 2.55 eV above that."]}, "run_times": {"this_property": ["Our DFT code, r²SCAN+rVV10 single point with density of states (16 atoms, 147 k-points, 784-point k-mesh for the density of states): 72 s on 16 vCPUs (Intel Xeon)."]}}